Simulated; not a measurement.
{"formula": "Cd5Te4Se", "space_group": "P3m1", "property": "relaxed structure and formation energy", "method": {"name": "r²SCAN+rVV10", "program": "dft", "known_error": "On compounds with a large volume per atom in our tests, it missed measured formation enthalpies by 0.06 eV per atom and volumes by 1.7% on average. Its competing phases and elements may have used one too. Put on one zero, their energies agreed within 0.13 meV per atom in nine of ten, but about one magnetic run in fifty ended in another state."}, "notes": ["A learned potential took the relaxation's first steps, and DFT finished it. No distortion of lower symmetry was looked for, except any that an order of spins or orbitals brings, so the crystal may be unstable against one.", "The values with spin–orbit coupling rest on a further run, with no atom moved. All the others leave it out.", "The hull is built from a list of measured and predicted phases of these elements, in the same method. Most of those were relaxed by a learned potential and then loosely by DFT, which in a few left the potential's cell as it was.", "A label such as Cd1 counts that element's sites, in the structure's order.", "The formation energy is relative to hcp Cd, trigonal Te and trigonal Se.", "Our list of phases has no other structure of this formula, so none was compared.", "Without spin–orbit coupling, a narrow gap in r²SCAN+rVV10 of a compound of Sb, Te, Hg or Tl can be too wide as well as too narrow.", "With spin–orbit coupling a gap in r²SCAN+rVV10 is usually too narrow, so it needn't be nearer the real one than the gap without."], "caution": "Some of these results are doubtful; see the notes after them.", "values": {"formation_energy_eV_per_atom": -0.545, "energy_above_hull_meV_per_atom": 14, "cohesive_energy_eV_per_atom": 2.48, "band_gap_eV": 0.77, "gap_is_direct": true, "least_direct_gap_eV": 0.77, "density_g_per_cm3": 5.74, "volume_Å3_per_atom": 33.34, "magnetic_order": "none", "formation_energy_with_spin_orbit_eV_per_atom": -0.538, "band_gap_with_spin_orbit_eV": 0.52, "least_direct_gap_with_spin_orbit_eV": 0.52, "dimensions_of_bonding": 3, "is_polar": true, "nearest_neighbours_Å": {"Cd–Se": 2.65, "Cd–Te": 2.81}, "neighbours": {"Cd1 and Cd2": "3 Se at 2.72 Å and 1 Te at 2.83 Å [CdSe₃Te tetrahedron, angles 105 to 113°]", "Cd3, Cd4, Cd5, Cd8, Cd9 and Cd10": "4 Te at 2.81 to 2.82 Å [CdTe₄ tetrahedron]", "Cd6 and Cd7": "1 Se at 2.65 Å and 3 Te at 2.81 Å [CdSeTe₃ tetrahedron]", "Te1, Te2, Te3, Te4, Te5, Te6, Te7 and Te8": "4 Cd at 2.81 to 2.83 Å", "Se1 and Se2": "4 Cd at 2.65 to 2.72 Å"}, "lowest_mixture_of_other_formulas": [{"formula": "CdTe", "space_group": "F-43m", "share_of_atoms": 0.8, "formation_energy_eV_per_atom": -0.517, "structure_is_from": "the Materials Project"}, {"formula": "CdSe", "space_group": "P6_3mc", "share_of_atoms": 0.2, "formation_energy_eV_per_atom": -0.726, "structure_is_from": "the Materials Project"}], "energy_above_that_mixture_meV_per_atom": 14}, "measured": ["Measured on Cd5Te4Se (alloy, F-43m): band gap 1.43 eV (photoluminescence)."], "structure": {"cell": {"a": 4.546, "c": 37.244}, "sites": [["Cd", "1a", 0, 0, 0], ["Cd", "1a", 0, 0, 0.1928], ["Cd", "1a", 0, 0, 0.3853], ["Cd", "1a", 0, 0, 0.5902], ["Cd", "1a", 0, 0, 0.795], ["Cd", "1b", "1/3", "2/3", 0.0901], ["Cd", "1b", "1/3", "2/3", 0.2829], ["Cd", "1b", "1/3", "2/3", 0.4877], ["Cd", "1b", "1/3", "2/3", 0.6926], ["Cd", "1b", "1/3", "2/3", 0.8973], ["Te", "1a", 0, 0, 0.1167], ["Te", "1a", 0, 0, 0.3096], ["Te", "1a", 0, 0, 0.5144], ["Te", "1a", 0, 0, 0.7192], ["Te", "1a", 0, 0, 0.9239], ["Te", "1b", "1/3", "2/3", 0.412], ["Te", "1b", "1/3", "2/3", 0.6168], ["Te", "1b", "1/3", "2/3", 0.8216], ["Se", "1b", "1/3", "2/3", 0.019], ["Se", "1b", "1/3", "2/3", 0.2118]], "relaxed_in": "r²SCAN+rVV10", "before_relaxation": {"source": "a calculated one from the Alexandria database", "space_group": "P3m1", "cell": {"a": 4.615, "c": 37.79}, "sites": [["Cd", "1a", 0, 0, 0], ["Cd", "1a", 0, 0, 0.193], ["Cd", "1a", 0, 0, 0.3861], ["Cd", "1a", 0, 0, 0.5907], ["Cd", "1a", 0, 0, 0.7953], ["Cd", "1b", "1/3", "2/3", 0.0908], ["Cd", "1b", "1/3", "2/3", 0.2838], ["Cd", "1b", "1/3", "2/3", 0.4884], ["Cd", "1b", "1/3", "2/3", 0.693], ["Cd", "1b", "1/3", "2/3", 0.8976], ["Te", "1a", 0, 0, 0.1171], ["Te", "1a", 0, 0, 0.3104], ["Te", "1a", 0, 0, 0.515], ["Te", "1a", 0, 0, 0.7195], ["Te", "1a", 0, 0, 0.9239], ["Te", "1b", "1/3", "2/3", 0.4127], ["Te", "1b", "1/3", "2/3", 0.6172], ["Te", "1b", "1/3", "2/3", 0.8217], ["Se", "1b", "1/3", "2/3", 0.0195], ["Se", "1b", "1/3", "2/3", 0.2127]]}}, "notes_on_the_results": {"notes": ["Through its 1 to 4 Te and 0 to 3 Se, each Cd shares corners with 12 Cd (Cd–Se/Te–Cd 105 to 113°).", "The relaxed crystal is itself among the listed phases, one from Alexandria.", "No moments survive from a start with parallel spins.", "The band gap is direct, at Γ.", "Its band edges weren't searched for again with spin–orbit coupling, so its gap with that may be too wide."]}, "run_times": {"relaxation_and_ground_state": ["The learned potential PET-MAD, first guess at the structure, which DFT may not use (20 atoms): 13 s on 4 vCPUs (AMD EPYC).", "r²SCAN+rVV10 single point, 3 runs (20 atoms): from 16 s (64 k-points) to 27 s (128 k-points) on 16 vCPUs (AMD EPYC), summing to 61 s.", "r²SCAN+rVV10 single point (20 atoms, 36 k-points): 26 s on 4 vCPUs (AMD EPYC).", "r²SCAN+rVV10 relaxation (20 atoms, 49 k-points, 4 steps): 22 s on 16 vCPUs (AMD EPYC).", "r²SCAN+rVV10 single point with band energies, 2 runs (20 atoms, 49 k-points): 14 s (bands at 6 k-points) and 33 s (bands at 37 k-points) on 16 vCPUs (AMD EPYC).", "r²SCAN+rVV10+SOC single point with band energies (20 atoms, 36 k-points, bands at 7 k-points): 55 s on 16 vCPUs (AMD EPYC).", "Together these used 52 vCPU-minutes."]}}